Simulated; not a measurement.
{"title": "SiH₃Cl(g) → SiH₃* + Cl*, at an adatom and the nearest rest atom (bare Si and bare Si) on Si(111)-2×2 with adatoms", "sort": "dissociative adsorption", "process": "epitaxy on Si from the vapour, or its doping, pretreatment or contamination", "equation": "SiH₃Cl(g) → SiH₃* + Cl*", "surface": "Si(111)-2×2 with adatoms: one adatom over a second-layer atom (the T4 site) and one rest atom in each 2×2 unit, as a model of the clean face's larger reconstruction. It is clean. The site is an adatom and the nearest rest atom (Si and Si), which are bare. In the equation, * marks a group on the surface.", "molecules": ["chlorosilane"], "series": [{"series": "dissociative adsorption, as the reaction changes (crystal: Si; face: (111)-2×2 with adatoms; cover of the other sites: none; at an adatom and the nearest rest atom (bare Si and bare Si))", "what_changes": "the reaction", "here": "SiH₃Cl(g) → SiH₃* + Cl*"}, {"series": "dissociative adsorption, as the crystal changes (reaction: SiH₃Cl(g) → SiH₃* + Cl*; face: (111)-2×2 with adatoms; cover of the other sites: none; site: an adatom and the nearest rest atom)", "what_changes": "the crystal", "here": "Si, at an adatom and the nearest rest atom (bare Si and bare Si)"}], "method": {"slab": "The slab has 8 atomic layers, and was built at the bulk's r²SCAN+rVV10 lattice constants. Its lowest two layers are held, as is the underside's ending of H. The top's reconstruction and cover were chosen, and weren't tested against others. For this record DFT relaxed all but the 36 held atoms of the slab's 111 (Si₉₉H₁₂), in a periodic cell of 13.31 by 13.31 Å at 60° (1.54 nm²) that is 30 Å high. Any DFT that went into making the slab beforehand, as for its lattice constants, was done in our DFT code, another plane-wave PAW code.", "dft": "Plane-wave PAW DFT in VASP 6.6.1, with a cutoff of 500 eV, a 2×2 mesh of k-points shifted from Γ by 0.5 and 0.5 of a step, Gaussian smearing of 0.02 eV and a dipole correction. Each gas is one molecule in a box, at the same cutoff. The PAW datasets are VASP's Cl_h, H_GW and Si, whose projectors are applied in real space on slabs. Structures were converged on r²SCAN+rVV10's own forces, to 0.03 eV/Å unless a doubt says otherwise, by our optimiser, in which a learned potential only chooses the next point. Each energy is then a single point from a fresh start, with its total moment held at a whole number. Where a closed shell on a slab had orbitals that polarise easily, or a narrow gap, a start with opposed moments was tried too, and a triplet if that won, if the gap was narrow or, in r²SCAN+rVV10, if one atom had filled and empty levels close together. A molecule with a small gap was tried at other total moments. Other methods began from r²SCAN+rVV10's moments, and on a slab kept an open shell's total. The lowest state is given, and that search can miss a lower one. The values in HSE06-D3(BJ), rev-vdW-DF2 and RPBE are such single points on r²SCAN+rVV10's structures, and not those methods' own minima or saddles. RPBE has no dispersion term, so can put a state that dispersion binds, as it does a large adsorbed molecule, far too high. Short launches in RPBE start each run, seed its spins, and print the charges of r²SCAN+rVV10's orbitals, which they then hold still. Their energies and forces, of which VASP can warn, aren't used.", "search": "Paths were searched with the potential PET-MAD (PET-MAD-S 1.6, learned from r²SCAN without spin), with D3(BJ) added. From 4 choices of reacting atoms it relaxed 114 poses with the bonds half made, tried to climb from 15 of them to saddles, and drove the bonds from 10 other starts, and found 10 paths, repeats included. The choices were of these sorts: SiH₃ goes to the Si adatom and Cl to the Si rest atom; SiH₃ goes to the Si rest atom and Cl to the Si adatom. 2 of the lowest paths were then tried in DFT. The record gives one that runs downhill from the gas if there is one, and otherwise the lowest, preferring those without side reactions. Each saddle has a negative curvature in DFT, and was followed down on both sides. A lower path, or another reaction altogether, may exist. Any barrier between the gas and the path's start wasn't searched for in DFT.", "zero_point_terms": "They are harmonic, from the vibrations of 14 atoms at and around the reacting bonds, with all the others held. Each is for r²SCAN+rVV10's own states, and needn't suit a method whose value is between others. DFT's are from central differences of 0.03 Å, which soften the turning of an X–H, so that a free H₂'s or HF's reads up to about 200i cm⁻¹. "}, "known_errors": ["This sort of step missed our check against measurements. Against 3 measured activation energies of hydrides' and HCl's sticking on Si(001) and Ge(001), with zero-point terms added and the lowest of our mechanisms for each, r²SCAN+rVV10 was off by 0.33 eV on average (98% of their mean size), and too low in each. On the same structures the error was 0.26 eV (77%) in HSE06-D3(BJ), 0.21 eV (62%) in rev-vdW-DF2, 0.19 eV (57%) in RPBE. An apparent activation energy of sticking is only a rough measure of the saddle's energy from the gas. These checks, and any counts of repeated searches, are from calculations in our DFT code, another code. On our DFT code's structures for 81 cases, VASP's barriers and energies differed from that code's by a mean 0.016 eV in r²SCAN+rVV10 (1.4% of their mean size), by 0.009 eV or less in HSE06-D3(BJ) and RPBE (under 1%), and by 0.031 eV in rev-vdW-DF2 (3%). In the 38 quickest of 64 cases that were repeated whole, r²SCAN+rVV10's values differed by a median 0.013 eV (1%). But three of those searches ended with another path or site, and had values up to fourfold, or 1.5 eV, apart.", "In 94 random steps of this kind, a second search with two to four times the tries found a path more than 0.1 eV lower, or one with no barrier, in 6, where barriers averaged 1.0 eV. Six slower ones hadn't ended, and neither search can find a mechanism that wasn't among its routes.", "In our DFT code, a finer k-mesh moved barriers and reaction energies by under 0.01 eV on average (under 1%), and by 0.17 eV at most.", "Energies are electronic ones, extrapolated to no smearing, with no zero-point, thermal or entropy terms and no spin–orbit coupling. They hold for this slab and coverage, and the slab's size wasn't varied for this case."], "reacting_bonds": {"site_and_mechanism": "SiH₃ goes to the Si rest atom and Cl to the Si adatom", "bonds_to_form": ["Si112–Si3", "Cl113–Si110"], "bonds_to_break": ["Si112–Cl113"]}, "outcome": "One saddle was found on the path.", "values": [{"quantity": "barrier", "definition": "The energy of the saddle less that of the adsorbed complex. The path itself starts 0.04 eV above the latter, and no barrier between those two was calculated.", "eV": {"r²SCAN+rVV10": 0.15, "HSE06-D3(BJ)": 0.08, "rev-vdW-DF2": 0.14, "RPBE": 0.17}, "agreement": "The slab's 3 methods with dispersion span 0.07 eV, or 47% of r²SCAN+rVV10's value.", "zero_point_term_to_add_eV": {"r²SCAN+rVV10": 0.0}}, {"quantity": "saddle's energy from the gas", "definition": "The energy of the saddle less that of the reactants apart. It's negative where the saddle lies below the gas's level.", "eV": {"r²SCAN+rVV10": -0.21, "HSE06-D3(BJ)": -0.4, "rev-vdW-DF2": -0.26, "RPBE": 0.33}, "agreement": "The slab's 3 methods with dispersion agree on the sign, and span 0.19 eV, or 90% of r²SCAN+rVV10's value. RPBE, without dispersion, has the opposite sign to r²SCAN+rVV10.", "zero_point_term_to_add_eV": {"r²SCAN+rVV10": 0.01}}, {"quantity": "reverse barrier", "definition": "The energy of the saddle less that of the path's end.", "eV": {"r²SCAN+rVV10": 1.91, "HSE06-D3(BJ)": 1.95, "rev-vdW-DF2": 1.7, "RPBE": 1.83}, "agreement": "The slab's 3 methods with dispersion span 0.25 eV, or 13% of r²SCAN+rVV10's value.", "zero_point_term_to_add_eV": {"r²SCAN+rVV10": -0.01}}, {"quantity": "largest rise", "definition": "Each method's own largest rise from one state to a later one, between the reactants and the products, among the states that it calculated. In r²SCAN+rVV10 it's from the adsorbed complex to the saddle.", "eV": {"r²SCAN+rVV10": 0.15, "HSE06-D3(BJ)": 0.08, "rev-vdW-DF2": 0.14, "RPBE": 0.33}, "agreement": "The slab's 3 methods with dispersion span 0.07 eV, or 47% of r²SCAN+rVV10's value.", "zero_point_term_to_add_eV": {"r²SCAN+rVV10": 0.0}}, {"quantity": "adsorption energy", "definition": "The energy of the adsorbed complex less that of the reactants apart. It's negative where the gas binds, before it reacts. Only places near the reacting sites were searched.", "eV": {"r²SCAN+rVV10": -0.36, "HSE06-D3(BJ)": -0.48, "rev-vdW-DF2": -0.4, "RPBE": 0.16}, "agreement": "The slab's 3 methods with dispersion agree on the sign, and span 0.12 eV, or 33% of r²SCAN+rVV10's value. RPBE, without dispersion, has the opposite sign to r²SCAN+rVV10.", "zero_point_term_to_add_eV": {"r²SCAN+rVV10": 0.01}}, {"quantity": "reaction energy", "definition": "The energy of the path's end less that of the reactants apart. It's negative where the step releases energy. The product is the minimum in which this path ends, and may not be the lowest.", "eV": {"r²SCAN+rVV10": -2.12, "HSE06-D3(BJ)": -2.35, "rev-vdW-DF2": -1.96, "RPBE": -1.5}, "agreement": "The slab's 3 methods with dispersion agree on the sign, and span 0.39 eV, or 18% of r²SCAN+rVV10's value. RPBE, without dispersion, has the same sign as r²SCAN+rVV10.", "zero_point_term_to_add_eV": {"r²SCAN+rVV10": 0.02}}], "rate_constants": {"about": "log₁₀ of rates in s⁻¹ over one saddle at one site, by harmonic transition-state theory. Each takes its method's energies, and r²SCAN+rVV10's quantum vibrations of the atoms that the zero-point terms cover, with those under 50 cm⁻¹ raised to that. The spread is that of the methods with dispersion. It isn't the whole error, since tunnelling, other paths, anharmonic motion and the other atoms' entropy are left out. None is given where a barrier is too low for the theory, or from a molecule that the method binds by under 3kT. They haven't been checked against measurements, and aren't rates of growth or etching.", "tables": [{"of": "From the gas over the saddle. It's for a free site and an ideal gas at 1 Torr, and holds while adsorbed molecules mostly desorb again. None is given where they would mostly fill the site.", "rates": [{"celsius": 400, "log10_per_second": {"r²SCAN+rVV10": 2.9, "HSE06-D3(BJ)": 4.3, "rev-vdW-DF2": 3.2, "RPBE": -1.2}, "spread_in_decades": 1.4}, {"celsius": 600, "log10_per_second": {"r²SCAN+rVV10": 2.7, "HSE06-D3(BJ)": 3.8, "rev-vdW-DF2": 3.0, "RPBE": -0.4}, "spread_in_decades": 1.1}, {"celsius": 800, "log10_per_second": {"r²SCAN+rVV10": 2.7, "HSE06-D3(BJ)": 3.5, "rev-vdW-DF2": 2.9, "RPBE": 0.1}, "spread_in_decades": 0.8}, {"celsius": 1000, "log10_per_second": {"r²SCAN+rVV10": 2.6, "HSE06-D3(BJ)": 3.4, "rev-vdW-DF2": 2.8, "RPBE": 0.5}, "spread_in_decades": 0.8}]}, {"of": "From the adsorbed complex over the saddle. The molecule can desorb instead, so this doesn't rank gases by how readily they react.", "rates": [{"celsius": 400, "log10_per_second": {"r²SCAN+rVV10": 10.0, "HSE06-D3(BJ)": 10.5, "rev-vdW-DF2": 10.1, "RPBE": null}, "spread_in_decades": 0.5}, {"celsius": 600, "log10_per_second": {"r²SCAN+rVV10": 10.3, "HSE06-D3(BJ)": 10.7, "rev-vdW-DF2": 10.3, "RPBE": null}, "spread_in_decades": 0.4}, {"celsius": 800, "log10_per_second": {"r²SCAN+rVV10": 10.4, "HSE06-D3(BJ)": 10.7, "rev-vdW-DF2": 10.5, "RPBE": null}, "spread_in_decades": 0.3}, {"celsius": 1000, "log10_per_second": {"r²SCAN+rVV10": 10.5, "HSE06-D3(BJ)": 10.8, "rev-vdW-DF2": 10.6, "RPBE": null}, "spread_in_decades": 0.3}]}, {"of": "Backwards from the path's end over the saddle.", "rates": [{"celsius": 400, "log10_per_second": {"r²SCAN+rVV10": -2.2, "HSE06-D3(BJ)": -2.6, "rev-vdW-DF2": -0.7, "RPBE": -1.6}, "spread_in_decades": 1.9}, {"celsius": 600, "log10_per_second": {"r²SCAN+rVV10": 1.1, "HSE06-D3(BJ)": 0.8, "rev-vdW-DF2": 2.2, "RPBE": 1.5}, "spread_in_decades": 1.4}, {"celsius": 800, "log10_per_second": {"r²SCAN+rVV10": 3.1, "HSE06-D3(BJ)": 2.9, "rev-vdW-DF2": 4.1, "RPBE": 3.5}, "spread_in_decades": 1.2}, {"celsius": 1000, "log10_per_second": {"r²SCAN+rVV10": 4.5, "HSE06-D3(BJ)": 4.3, "rev-vdW-DF2": 5.3, "RPBE": 4.8}, "spread_in_decades": 1.0}]}]}, "notes": ["HSE06-D3(BJ)'s exact exchange is on VASP's coarser grid (PRECFOCK = Fast). "], "states": {"about": "All of these are r²SCAN+rVV10's, unless a key names another method. An atom's number is its place in the cell, and a bonded neighbour is any atom within about 1.3 times the sum of the covalent radii, which at a saddle can be a mere contact. Energies count from the surface before the step, with any arriving gas far away. An imaginary wavenumber is from DFT's curvature along a direction that the optimiser's model gave, so its size is roughly a lower limit. Stiff vibrations are the harmonic ones above 1300 cm⁻¹, of the atoms around the reacting bonds alone. A slab's gap and edges are those of the whole thin slab at its k-points, surface states and underside included, so they aren't the material's own. Those points omit Γ, so they can overstate even the slab's gap, and serve only to compare states. Where a molecule has no bound empty level, its LUMO is a state of its box. The dipole is the whole cell's, and is positive where its positive end is on top. Bader's charges are left out where their basins were doubtful, and on a slab with covalent bonds between like atoms, where their signs can mislead. Hirshfeld's are on another scale, and are usually several times smaller. ", "in_order": [{"state": "the surface before the step", "is": "a minimum", "bonded_neighbours_Å": {"Si3": "Si17 2.35, Si15 2.35, Si14 2.35", "Si110": "Si16 2.40, Si2 2.47, Si4 2.47, Si6 2.47"}, "hirshfeld_charges_e": {"Si3": -0.12, "Si110": 0.06}, "gap_eV": {"r²SCAN+rVV10": 0.78, "HSE06-D3(BJ)": 1.11}, "band_edges_from_the_vacuum_eV": {"r²SCAN+rVV10": {"highest_filled": -5.12, "lowest_empty": -4.34}, "HSE06-D3(BJ)": {"highest_filled": -5.26, "lowest_empty": -4.16}}, "dipole_e_Å": -0.23}, {"state": "the arriving gas", "is": "a molecule of SiH₃Cl", "lengths_Å": {"Si112–Cl113": 2.05}, "stiff_vibrations_per_cm": [2243, 2255, 2257], "bonded_neighbours_Å": {"Si112": "H115 1.48, H114 1.48, H116 1.48, Cl113 2.05", "Cl113": "Si112 2.05"}, "hirshfeld_charges_e": {"Si112": 0.34, "Cl113": -0.13}, "homo_lumo_gap_eV": {"r²SCAN+rVV10": 7.32, "HSE06-D3(BJ)": 7.89}}, {"state": "the adsorbed complex", "is": "a minimum off the path, the lowest that was found with the gas whole, which may lie at another site", "energy_eV": -0.36, "lengths_Å": {"Si112–Cl113": 2.07, "Cl113–Si12": 3.66, "Cl113–Si2": 3.69}, "stiff_vibrations_per_cm": [2237, 2253, 2257], "bonded_neighbours_Å": {"Si2": "Si16 2.39, Si14 2.40, Si24 2.40, Si110 2.46", "Si12": "Si23 2.39, Si22 2.40, Si14 2.40, Si109 2.47", "Si112": "H114 1.48, H115 1.48, H116 1.48, Cl113 2.07", "Cl113": "Si112 2.07"}, "hirshfeld_charges_e": {"Si2": 0.02, "Si12": 0.02, "Si112": 0.32, "Cl113": -0.08}, "gap_eV": {"r²SCAN+rVV10": 0.78, "HSE06-D3(BJ)": 1.11}, "dipole_e_Å": -0.07}, {"state": "the path's start", "is": "a minimum", "energy_eV": -0.32, "lengths_Å": {"Si112–Si3": 3.37, "Cl113–Si110": 5.27, "Si112–Cl113": 2.07}}, {"state": "the saddle", "is": "a saddle", "energy_eV": -0.21, "lengths_Å": {"Si112–Si3": 2.9, "Cl113–Si110": 2.92, "Si112–Cl113": 2.18}, "angles_deg": {"Cl113–Si112–Si3": 150, "Si112–Cl113–Si110": 82}, "stiff_vibrations_per_cm": [2201, 2248, 2263], "bonded_neighbours_Å": {"Si3": "Si15 2.34, Si17 2.35, Si14 2.36, Si112 2.90", "Si110": "Si16 2.45, Si6 2.46, Si2 2.47, Si4 2.47", "Si112": "H114 1.47, H115 1.47, H116 1.47, Cl113 2.18, Si3 2.90", "Cl113": "Si112 2.18"}, "hirshfeld_charges_e": {"Si3": -0.07, "Si110": 0.09, "Si112": 0.24, "Cl113": -0.13}, "gap_eV": {"r²SCAN+rVV10": 0.78, "HSE06-D3(BJ)": 1.09}, "dipole_e_Å": -0.34}, {"state": "the path's end", "is": "a minimum", "energy_eV": -2.12, "lengths_Å": {"Si112–Si3": 2.35, "Cl113–Si110": 2.07, "Si112–Cl113": 4.44}, "stiff_vibrations_per_cm": [2190, 2205, 2208], "bonded_neighbours_Å": {"Si3": "Si17 2.34, Si15 2.34, Si14 2.34, Si112 2.35", "Si110": "Cl113 2.07, Si2 2.45, Si6 2.46, Si4 2.46, Si16 2.64", "Si112": "H114 1.49, H116 1.49, H115 1.49, Si3 2.35", "Cl113": "Si110 2.07"}, "hirshfeld_charges_e": {"Si3": -0.01, "Si110": 0.11, "Si112": 0.2, "Cl113": -0.12}, "gap_eV": {"r²SCAN+rVV10": 0.7, "HSE06-D3(BJ)": 1.01}, "dipole_e_Å": -0.29}]}, "structures": {"about": "Positions in Å of the reacting groups and the atoms that hold them, with the vacuum along +z. The slab is periodic in its plane, so two bonded atoms may be printed a cell apart. The minima and saddles are r²SCAN+rVV10's.", "the path's start": "Si2 8.93 0.10 17.57; Si3 5.55 1.93 18.12; Si4 12.10 1.93 17.56; Si6 8.93 3.75 17.57; Si14 6.59 0.12 17.05; Si15 3.46 1.93 17.05; Si16 9.98 1.93 16.45; Si17 6.59 3.73 17.03; Si110 9.99 1.93 18.85; Si112 6.51 3.13 21.12; Cl113 7.24 4.01 22.85; H114 7.28 1.90 20.90; H115 5.07 2.86 21.34; H116 6.73 4.12 20.04", "the saddle": "Si2 8.95 0.12 17.58; Si3 5.52 1.93 18.06; Si4 12.09 1.93 17.58; Si6 8.94 3.73 17.58; Si14 6.60 0.11 17.03; Si15 3.42 1.93 17.03; Si16 9.99 1.93 16.43; Si17 6.60 3.74 17.02; Si110 9.99 1.93 18.89; Si112 7.02 2.03 20.55; Cl113 8.93 2.07 21.60; H114 7.27 0.74 19.88; H115 5.98 1.97 21.59; H116 7.17 3.35 19.92", "the path's end": "Si2 9.00 0.16 17.64; Si3 5.55 1.92 17.78; Si4 12.00 1.92 17.64; Si6 9.00 3.68 17.64; Si14 6.68 0.03 17.01; Si15 3.34 1.92 17.00; Si16 9.99 1.92 16.40; Si17 6.68 3.82 17.01; Si110 9.98 1.92 19.04; Si112 5.59 1.93 20.12; Cl113 9.92 1.92 21.11; H114 6.30 0.72 20.61; H115 4.20 1.93 20.66; H116 6.30 3.14 20.61"}, "run_times": ["relaxations with the learned potential PET-MAD and D3(BJ) (111 atoms): 51 s on 8 vCPUs (AMD EPYC).", "search for the step's paths with the learned potential PET-MAD and D3(BJ) (116 atoms): 2,065 s on 16 vCPUs (Intel Xeon).", "r²SCAN+rVV10 relaxation in VASP, with the learned potential PET-MAD choosing the steps, 4 runs (111 to 116 atoms): 1,156 to 4,386 s each on 32 vCPUs (AMD EPYC, Intel Xeon).", "r²SCAN+rVV10 single point in VASP, after a rough start in RPBE, 7 runs (111 to 116 atoms): 579 to 1,304 s each on 32 vCPUs (AMD EPYC, Intel Xeon).", "r²SCAN+rVV10 relaxation of a molecule in VASP, with the learned potential PET-MAD choosing the steps (5 atoms): 144 s on 8 vCPUs (Intel Xeon).", "r²SCAN+rVV10 single point of a molecule in VASP, after a rough start in RPBE (5 atoms): 101 s on 8 vCPUs (Intel Xeon).", "r²SCAN+rVV10 search for saddles and their ends in VASP, with the learned potential PET-MAD choosing the steps (116 atoms): 11,803 s on 32 vCPUs (Intel Xeon).", "rev-vdW-DF2 single point of a molecule in VASP, after a rough start in RPBE (5 atoms): 54 s on 8 vCPUs (AMD EPYC).", "RPBE single point of a molecule in VASP, after a rough start in RPBE (5 atoms): 26 s on 8 vCPUs (AMD EPYC).", "HSE06-D3(BJ) single point of a molecule in VASP, after a rough start in RPBE (5 atoms): 37 s on 8 vCPUs (AMD EPYC).", "rev-vdW-DF2 single point in VASP, after a rough start in RPBE, 4 runs (111 to 116 atoms): 403 to 547 s each on 32 vCPUs (AMD EPYC, Intel Xeon).", "RPBE single point in VASP, after a rough start in RPBE, 4 runs (111 to 116 atoms): 174 to 385 s each on 32 vCPUs (AMD EPYC, Intel Xeon).", "HSE06-D3(BJ) single point in VASP, after a rough start in RPBE, 4 runs (111 to 116 atoms): 2,015 to 2,465 s each on 32 vCPUs (AMD EPYC, Intel Xeon).", "r²SCAN+rVV10 force constants by finite differences in VASP, 4 runs (111 to 116 atoms): 13,019 to 28,767 s each on 32 vCPUs (AMD EPYC, Intel Xeon).", "r²SCAN+rVV10 force constants by finite differences in VASP (5 atoms): 1,099 s on 8 vCPUs (Intel Xeon)."]}